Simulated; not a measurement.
{"formula": "NdSe2", "space_group": "P4/nmm", "property": "orbital make-up of the electronic states", "method": {"name": "r²SCAN, with Löwdin's projections of the states", "program": "our DFT code", "known_error": "In our tests on 61 crystals, our DFT code and VASP agreed within 0.05 eV on a centre and 1 point on a share nine times in ten, but another choice of orbitals often changes a share by 10 to 60% of itself, and typically moves a centre by 0.1 eV, or by 0.3 for an early metal's d and 0.7 for a metal's p."}, "notes": ["Our DFT code projects the states on free atoms' orbitals, made orthogonal by Löwdin's method, and our own script averages over energy, so counts and shares are approximate.", "A shell's centre is the mean energy of the middle 80% of its filled states, over all its element's atoms, and its marks are the means around their 10% and 90% points. Its count includes its share of the bonds, so a formally empty shell has one too.", "Energies are from the Fermi level, and states are counted down to −17 eV. A shell may have gaps between its marks, so its centre is a mean and needn't be a level. Weight in a distant band can pull a mark far out, and the centre too.", "Densities of states are of both spins, and are converged to about 5%, except beside narrow peaks and in dips. Those at the Fermi level are averaged over about 0.1 eV, so beside a steep edge they take in its tail.", "The rest of the states lies in shells that aren't named, such as most elements' outer s, or in no orbital, as between the atoms. Most metals' empty p shells aren't projected on, so their neighbours' counts and shares take in part of that weight.", "The d shell of Nd is wide enough to take in part of the neighbours' states, so its weight in the filled states and at the Fermi level can be too high.", "These states are calculated without spin–orbit coupling, which would split Se 4p.", "The remaining notes are on the crystal's structure and ground state.", "A real form can lie above another if it is made at high pressure or temperature. DFT can also misrank two forms, as r²SCAN puts rutile above anatase, and hcp Co above bcc.", "Nd is calculated as trivalent, with its 4f electrons held in the core, so their moment and levels are left out. Its PAW file is pslibrary's, regenerated with an added f projector that was set by agreement with VASP."], "caution": "The crystal's structure or ground state is in some doubt; see the notes after the results.", "values": {"filled_shells": {"Nd 5d": {"electrons_per_atom": 1.9, "centre_eV": null, "lower_mark_eV": null, "upper_mark_eV": -2.0}, "Se 4p": {"electrons_per_atom": 4.5, "centre_eV": -3.16, "lower_mark_eV": -5.1, "upper_mark_eV": -1.4}}, "states_at_the_fermi_level_per_eV_per_atom": 0.15, "mean_states_per_eV_per_atom_in_ranges_from_the_fermi_level": {"−1.5 to 0 eV": 0.23, "−0.3 to 0 eV": 0.15, "0 to 0.3 eV": 0.17, "0 to 1.5 eV": 0.21}, "shares_at_the_fermi_level_percent": {"Se 4p": 83, "Nd 5d": 11, "the rest": 6}, "states_at_the_fermi_level_per_eV_per_atom_of_its_element": {"Nd 5d": 0.048, "Se 4p": 0.18}}, "structure": {"origin_choice": 2, "cell": {"a": 4.164, "c": 8.564}, "sites": [["Nd", "2c", 0.25, 0.25, 0.2735], ["Se", "2a", 0.75, 0.25, 0], ["Se", "2c", 0.25, 0.25, 0.6321]], "relaxed_in": "r²SCAN", "starting_structure": "a calculated one from the Materials Project"}, "ground_state": {"method": "r²SCAN", "program": "our DFT code", "energy_above_hull_meV_per_atom": 30, "magnetic_order_without_4f_moments": "none"}, "notes_on_the_results": {"notes": ["Part of Nd 5d lies far down, among the s bands, which pull its lower mark down to −11.7 eV, and can pull its centre too, which comes out at −3.98 eV, so neither is given as a value.", "Within 1.5 eV of the Fermi level the density of states, per eV and atom and averaged over about 0.1 eV, is highest (0.52) at the lower end of that range. Within 1.5 eV of the Fermi level it is lowest (0.15) at −0.20 eV.", "The remaining notes are on the crystal's structure and ground state.", "Another structure of this formula, one from the Materials Project in space group P2_1/c, lies 29 meV per atom below the crystal."]}, "run_times": {"this_property": ["Our DFT code, r²SCAN single point with density of states (6 atoms, 324 k-points, 2,048-point k-mesh for the density of states): 33 s on 4 vCPUs (AMD EPYC)."]}}